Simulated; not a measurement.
{"guest": "Ru", "face": "CoSi₂(110)", "about": "Ru in place of Si, from the face inwards. That bears on whether it gathers at the face of a growing film of CoSi2, or is buried in it. The face was cut from the crystal with a = 5.35 Å, with Co and Si outermost.", "method": "Plane-wave PAW DFT in VASP 6.6.1, with its usual datasets at 450 eV. rev-vdW-DF2 made the structures, from the proposals of the learned potential PET-MAD. RPBE, BEEF-vdW and r²SCAN+rVV10 are single points on those, with all lengths scaled to each one's own lattice. The face is an ideal one, in a small cell with no other defect, and energies are electronic unless they say otherwise. The slab is Co24Si48, 9.5 Å thick with its lowest 24 atoms held, in a cell of 0.81 nm² by 23 Å. Its k-mesh is 2×2 shifted for structures and 4×4 shifted for energies, which are extrapolated from a Gaussian smearing of 0.2 eV, and have a dipole correction. The slab's runs have no spin, and each state was tested for a magnet from one start in rev-vdW-DF2. Against rev-vdW-DF2's, lengths are +0.7% in RPBE, +0.2% in BEEF-vdW, -0.7% in r²SCAN+rVV10. The guest is counted from solid Ru, and the atom that it replaces from solid Si, which needn't be in equilibrium with this compound.", "search": "One Si atom was replaced in each of 3 of its planes. At each site, PET-MAD relaxed 32 starts up to 1.5 Å off the site, and DFT the lowest one or two that stayed within 2.4 Å of it and left the other atoms on theirs. Any structure in which whole planes of the film had slid was set aside, even if lower, since these values are for the unfaulted film. The guest may be lower between the atoms, on top of the face, or where a neighbour has filled the site, none of which is sought here, and nor is any barrier.", "known_errors": ["Our check against measurements, mostly quoted ones, had only lone atoms in pure metals, with no halogen and only two on a lattice site. It added the interstitials' zero-point energies. For the deepest H's energy against the enthalpy of solution in the bulk, in 14 cases (H), rev-vdW-DF2 was off by a mean 0.11 eV (24% of their mean size), and by 21% in the changes between them, which met our mark. The first figure is 42% in RPBE, 52% in BEEF-vdW and 23% in r²SCAN+rVV10. For the face's state against the deepest, beside the enthalpy of segregation, in 15 cases (C, S, Si and H), rev-vdW-DF2 was off by a mean 0.29 eV (23% of their mean size), and by 56% in the changes between them, which missed our mark. The first figure is 25% in RPBE, 25% in BEEF-vdW and 30% in r²SCAN+rVV10. Those on a lattice site were off by 0.70 eV (50%) and 0.75 eV (79%), against measurements that we had marked beforehand as weak.", "In random samples, the differences between a case's states and tops moved by a mean 0.01 eV (1% of their mean size) and at most 0.10 eV, in 174 cases, with two more k-points each way in rev-vdW-DF2. Lone atoms' formation energies then moved by a mean 0.01 eV (1% of their mean size) and at most 0.14 eV, in 171 cases. The Bader charges' grid wasn't tested.", "Our DFT code, a second code with its own datasets, differed on the energies between states and tops by a mean 0.02 eV (1% of their mean size) and at most 0.14 eV, in 122 cases, and in r²SCAN+rVV10 by a mean 0.02 eV (1% of their mean size) and at most 0.15 eV, in 122 cases. It didn't repeat the formation energies.", "On lattice sites, a larger slab moved those differences in rev-vdW-DF2 by a mean 0.11 eV (13% of their mean size) and at most 0.53 eV, in 18 cases, and the formation energies by a mean 0.09 eV (5% of their mean size) and at most 0.59 eV, in 20 cases.", "Between the atoms, a larger slab moved those differences in rev-vdW-DF2 by a mean 0.08 eV (4% of their mean size) and at most 0.37 eV, in 9 cases, and the formation energies by a mean 0.05 eV (4% of their mean size) and at most 0.20 eV, in 9 cases.", "With three times the starts, on the same potential, 1 of 119 states and 1 of 15 tops were new or over 0.05 eV lower."], "sites": [{"site_under_the_outermost_atoms_Å": 0.0, "the_guest_lies": "in the site", "formation_energy_eV": {"rev-vdW-DF2": 1.34, "RPBE": 1.17, "BEEF-vdW": 1.14, "r²SCAN+rVV10": 1.41, "range": "0.27 eV, 21% of their mean size", "signs": "agree"}, "energy_over_that_at_3.8_Å_eV": {"rev-vdW-DF2": 0.5, "RPBE": 0.41, "BEEF-vdW": 0.33, "r²SCAN+rVV10": 0.49, "range": "0.17 eV, 39% of their mean size", "signs": "agree"}, "in_rev-vdW-DF2": {"move_off_the_site_Å": 0.14, "height_over_the_clean_face's_outermost_atoms_Å": 0.08, "nearest_neighbours_Å": {"Co": [2.38, 2.38, 2.41], "Si": [2.43, 2.62, 2.68, 2.68]}, "bader_charge_e": -0.22, "largest_move_of_a_film_atom_Å": 0.33, "it_and_its_neighbours_Å": "Ru 0.00 0.00 0.08; Co 2.37 -0.07 -0.02; Co -0.86 2.22 -0.02; Co -0.76 -1.08 -1.94; Si -1.40 -1.98 0.10; Si 1.51 2.14 0.04; Si 1.52 -1.11 -1.82; Si -1.56 1.07 -1.82"}}, {"site_under_the_outermost_atoms_Å": 1.9, "the_guest_lies": "in the site", "formation_energy_eV": {"rev-vdW-DF2": 0.95, "RPBE": 0.87, "BEEF-vdW": 0.91, "r²SCAN+rVV10": 1.02, "range": "0.15 eV, 16% of their mean size", "signs": "agree"}, "energy_over_that_at_3.8_Å_eV": {"rev-vdW-DF2": 0.1, "RPBE": 0.12, "BEEF-vdW": 0.09, "r²SCAN+rVV10": 0.1, "range": "0.03 eV, 29% of their mean size", "signs": "agree"}, "in_rev-vdW-DF2": {"move_off_the_site_Å": 0.07, "height_over_the_clean_face's_outermost_atoms_Å": -1.8, "nearest_neighbours_Å": {"Co": [2.33, 2.35, 2.35, 2.36], "Si": [2.61, 2.61, 2.65, 2.7, 2.74, 2.74]}, "bader_charge_e": -0.14, "largest_move_of_a_film_atom_Å": 0.1, "it_and_its_neighbours_Å": "Ru 0.00 0.00 -1.80; Co -0.79 -1.12 0.08; Co -0.76 2.22 -1.93; Co 2.34 0.02 -1.93; Co -0.76 -1.08 -3.76; Si 1.58 -1.05 -0.01; Si -1.52 1.14 -0.01; Si -1.53 -2.16 -1.82; Si 1.56 2.21 -1.86; Si -1.53 1.10 -3.79; Si 1.55 -1.07 -3.79"}}, {"site_under_the_outermost_atoms_Å": 3.8, "the_guest_lies": "in the site", "formation_energy_eV": {"rev-vdW-DF2": 0.85, "RPBE": 0.76, "BEEF-vdW": 0.81, "r²SCAN+rVV10": 0.92, "range": "0.16 eV, 19% of their mean size", "signs": "agree"}, "in_rev-vdW-DF2": {"move_off_the_site_Å": 0.01, "height_over_the_clean_face's_outermost_atoms_Å": -3.79, "nearest_neighbours_Å": {"Co": [2.29, 2.34, 2.34, 2.34], "Si": [2.67, 2.67, 2.67, 2.68, 2.71, 2.71]}, "bader_charge_e": -0.12, "largest_move_of_a_film_atom_Å": 0.09, "it_and_its_neighbours_Å": "Ru 0.00 0.00 -3.79; Co -0.77 -1.09 -1.93; Co -0.78 -1.10 -5.70; Co 2.34 0.00 -3.77; Co -0.78 2.21 -3.77; Si -1.53 1.10 -5.68; Si 1.55 -1.08 -5.68; Si 1.54 2.18 -3.79; Si -1.55 -2.19 -3.80; Si 1.56 -1.07 -1.85; Si -1.53 1.11 -1.85"}}], "doubts": ["Some of these results are doubtful; see the notes after them."], "notes_on_the_results": {"doubts": ["The state at 0.0 Å isn't the lowest that was found. A structure with one of the film's atoms moved by over 1.5 Å lies 0.89 eV lower, in rev-vdW-DF2 on the structures' mesh, and such structures weren't sought for themselves."]}, "run_times": ["rev-vdW-DF2 single points on a crystal at several volumes in VASP, 3 runs (2 to 3 atoms): 370 to 395 s each on 16 vCPUs (AMD EPYC).", "RPBE single points on a crystal at several volumes in VASP, 3 runs (2 to 3 atoms): 23 to 45 s each on 16 vCPUs (AMD EPYC).", "BEEF-vdW single points on a crystal at several volumes in VASP, 3 runs (2 to 3 atoms): 384 to 445 s each on 16 vCPUs (AMD EPYC).", "r²SCAN+rVV10 single points on a crystal at several volumes in VASP, 3 runs (2 to 3 atoms): 132 to 367 s each on 16 vCPUs (AMD EPYC).", "a search with the learned potential PET-MAD, 4 runs (72 atoms): 59 to 89 s each on 16 vCPUs (AMD EPYC, Intel Xeon).", "rev-vdW-DF2 relaxation of a slab in VASP, with the learned potential PET-MAD choosing the steps, 7 runs (72 atoms): 368 to 602 s each on 16 vCPUs (AMD EPYC, Intel Xeon).", "rev-vdW-DF2 single point on a slab in VASP, with Bader's charges by critic2, 4 runs (72 atoms): 502 to 696 s each on 16 vCPUs (AMD EPYC, Intel Xeon).", "RPBE, BEEF-vdW and r²SCAN+rVV10 single points on a slab in VASP, 4 runs (72 atoms): 2,186 to 2,854 s each on 16 vCPUs (AMD EPYC, Intel Xeon).", "rev-vdW-DF2 test for spin in VASP, 4 runs (72 atoms): 627 to 1,066 s each on 16 vCPUs (AMD EPYC)."]}